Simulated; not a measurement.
{"material": "GaN with La on 8.33% of the cation sites, as a (0001) film at +1% biaxial strain", "wanted": "its permittivity, stiffness and piezoelectric constants", "series": ["GaN with 4 X on cation sites, in a cell of 48 formula units, as a film at +1% strain: the element X changes", "Wurtzites with 4 La on cation sites, in a cell of 48 formula units, as a film at +1% strain: the host changes", "GaN with 4 La on cation sites, in a cell of 48 formula units, as a film: the strain changes", "GaN with n La on cation sites, in a cell of 48 formula units, as a film at +1% strain: the number n changes"], "method": "Plane-wave PAW DFT in our DFT code, at 0 K, in a neutral periodic cell of 48 formula units, Ga44La4N48, with a smooth cutoff centred at 570 eV (510 in HSE06). Structures were searched with the learned potential PET-MAD, and relaxed on the forces of r²SCAN+rVV10. The cations are in one fixed quasi-random arrangement. The film is a bulk cell with no surfaces, whose plane is held at this strain from the same composition's stress-free wurtzite phase (positive is tensile). Its height is free. Values in r²SCAN, PBEsol and LDA are each relaxed again in that functional, on its own lattice. Gaps are between the last filled and the first empty level on four k-points that include Γ, after a search for lower electronic states, and HSE06's are on the r²SCAN+rVV10 structures. Optical permittivities and Born charges are by perturbation theory, on k-points that our DFT code refines. The ions' harmonic response, the stiffness and the Berry phases are by finite differences on a shifted 2×2×2 k-mesh.", "definitions": "Permittivities are relative and at fixed strain, stiffnesses are at fixed field, and piezoelectric constants are the proper ones. All are those of one domain, with no part from moving walls, hopping defects or a change of phase. Axis 3 is c, from a cation to the anion that it bonds along c, and the tensors are averaged about it. d33f = e33/C33 and e31f = e31 − e33·C13/C33 are a clamped film's, kt² = e33²/(e33² + ε₀·ε33·C33), and the sound speed is the longitudinal one at open circuit. Stiffnesses are the slopes of the stress in the strained state, and C13 is that of σ3. The effective polar frequency is that at which one vibration with all the Born charges' strength would give the ions' part of the permittivity. The shifts are means along axis 3, for a field or a strain along it, and linearity is tested only there. Coordinations are Hoppe's effective ones.", "known_errors": ["Mean errors of r²SCAN+rVV10 against measurements at room temperature, with marks that were set beforehand: undoped wurtzites' stiffness, 5% on 15 values (mark 10%); undoped wurtzites' piezoelectric constants, 17% on 6 values (mark 20%); undoped wurtzites' static permittivity, 8% on 5 values (mark 15%); d33 in wurtzite alloys other than AlScN, 57% on 4 values (mark 30%), which misses; their gain in d33, 37% on 6 changes with doping (mark 50%); wurtzites' optical permittivity, 12% on 11 values (mark 10%) and 37% on 5 changes with doping (mark 50%), which misses.", "For GaN alone, the sizes were off by these amounts: static permittivity +0 to +1% (2 values); stiffness −2 to +5% (5 values); optical permittivity +1% (1 value).", "Most alloys' measured values are films' or resonators', and laboratories differ by up to about half, so that error may not all be the method's. Strained films, GaN's piezoelectric constants and hosts other than AlN, GaN and ZnO weren't checked against measurements.", "Against denser k-meshes, in three alloys, the semilocal permittivities, stiffnesses and e33 moved by 0.2% at most, and the shears' e by under 2%.", "In 8 polar cells VASP, along our DFT code's patterns of shifts, differed on average by 12.6% in the ions' part of ε33, 1.2% in e33 and 0.3% in C33.", "In 12 nitride alloys, the standard deviation between two or three quasi-random arrangements was 0 to 8% in e33, 1 to 12% in d33f and 0 to 5% in ε33."], "phases": {"wurtzite": {"static_permittivity_33": {"r²SCAN+rVV10": 12.56, "r²SCAN": 12.67, "PBEsol": 13.4, "LDA": 12.88}, "static_permittivity_11": {"r²SCAN+rVV10": 11.45, "r²SCAN": 11.54, "PBEsol": 12.09, "LDA": 11.67}, "optical_permittivity_33": {"r²SCAN+rVV10": 5.95, "r²SCAN": 5.94, "PBEsol": 6.53, "LDA": 6.32}, "optical_permittivity_11": {"r²SCAN+rVV10": 5.9, "r²SCAN": 5.89, "PBEsol": 6.45, "LDA": 6.26}, "e33_C_per_m2": {"r²SCAN+rVV10": 1.04, "r²SCAN": 0.98, "PBEsol": 1.05, "LDA": 1.11}, "e31_C_per_m2": {"r²SCAN+rVV10": -0.39, "r²SCAN": -0.35, "PBEsol": -0.39, "LDA": -0.43}, "e15_C_per_m2": {"r²SCAN+rVV10": -0.32, "r²SCAN": -0.28, "PBEsol": -0.3, "LDA": -0.33}, "d33f_pm_per_V": {"r²SCAN+rVV10": 3.22, "r²SCAN": 3.07, "PBEsol": 3.47, "LDA": 3.42}, "e31f_C_per_m2": {"r²SCAN+rVV10": -0.71, "r²SCAN": -0.64, "PBEsol": -0.72, "LDA": -0.78}, "thickness_coupling_kt2_percent": {"r²SCAN+rVV10": 2.9, "r²SCAN": 2.6, "PBEsol": 3.0, "LDA": 3.2}, "C33_GPa": {"r²SCAN+rVV10": 324, "r²SCAN": 320, "PBEsol": 303, "LDA": 325}, "C11_GPa": {"r²SCAN+rVV10": 291, "r²SCAN": 288, "PBEsol": 276, "LDA": 293}, "C12_GPa": {"r²SCAN+rVV10": 119, "r²SCAN": 114, "PBEsol": 111, "LDA": 121}, "C13_GPa": {"r²SCAN+rVV10": 99, "r²SCAN": 96, "PBEsol": 95, "LDA": 103}, "C44_GPa": {"r²SCAN+rVV10": 82, "r²SCAN": 83, "PBEsol": 78, "LDA": 81}, "sound_speed_along_c_km_per_s": {"r²SCAN+rVV10": 7.39, "r²SCAN": 7.35, "PBEsol": 7.17, "LDA": 7.33}, "gap_eV": {"r²SCAN+rVV10": 1.84, "r²SCAN": 1.84, "PBEsol": 1.4, "LDA": 1.58, "HSE06": 2.75}, "lattice_constants_A": {"r²SCAN+rVV10": [3.281, 5.217], "r²SCAN": [3.289, 5.229], "PBEsol": [3.285, 5.221], "LDA": [3.255, 5.175]}, "what_explains_them_in_r²SCAN+rVV10": {"c_over_a": 1.59, "mean_u": 0.3815, "least_and_most_buckling_of_a_column_A": [0.42, 0.69], "volume_per_cation_site_A3": 24.31, "density_g_per_cm3": 6.112, "by_element": {"Ga": {"coordination": 4.0, "bond_A": 1.965, "bader_charge_e": 1.64, "born_charge_11_33_e": [2.68, 2.79], "shift_against_N_pm_per_MV_per_cm": 0.27, "shift_against_N_pm_per_percent_of_strain": 0.82}, "La": {"coordination": 4.1, "bond_A": 2.339, "bader_charge_e": 1.86, "born_charge_11_33_e": [3.87, 4.02], "shift_against_N_pm_per_MV_per_cm": 0.54, "shift_against_N_pm_per_percent_of_strain": 2.69}, "N": {"coordination": 3.8, "bond_A": 1.971, "bader_charge_e": -1.66, "born_charge_11_33_e": [-2.78, -2.89]}}, "mean_stress_in_the_plane_GPa": 3.6, "effective_polar_frequency_11_33_per_cm": [490, 467], "ions'_part_of_the_permittivity_33": {"linear": 6.61, "between fields of ±1 MV/cm": 6.61}, "with_the_ions_clamped": {"e33_C_per_m2": -0.89, "C33_GPa": 400}, "ions'_part_of_e33_C_per_m2": {"linear": 1.93, "between strains of ±0.5%": 1.93}}}}, "changes": {"from": "GaN with La on 8.33% of the cation sites, as a (0001) film at 0% biaxial strain", "the wurtzite phase's static permittivity along c": {"r²SCAN+rVV10": 0.13, "r²SCAN": 0.13, "PBEsol": 0.17, "LDA": 0.16, "methods_agree_on_the_sign": "yes"}, "the wurtzite phase's e33, in C/m²": {"r²SCAN+rVV10": 0.12, "r²SCAN": 0.12, "PBEsol": 0.12, "LDA": 0.12, "methods_agree_on_the_sign": "yes"}, "the wurtzite phase's d33 with its plane clamped, in pm/V": {"r²SCAN+rVV10": 0.49, "r²SCAN": 0.5, "PBEsol": 0.54, "LDA": 0.5, "methods_agree_on_the_sign": "yes"}, "the wurtzite phase's thickness coupling kt², in %": {"r²SCAN+rVV10": 0.7, "r²SCAN": 0.7, "PBEsol": 0.7, "LDA": 0.7, "methods_agree_on_the_sign": "yes"}, "the wurtzite phase's C33, in GPa": {"r²SCAN+rVV10": -13, "r²SCAN": -13, "PBEsol": -13, "LDA": -14, "methods_agree_on_the_sign": "yes"}}, "r²SCAN+rVV10_structure_of_the_wurtzite_phase": {"cell_A": [[9.842, 0.0, 0.0], [0.0, 11.365, 0.0], [0.0, 0.0, 10.433]], "fractional_positions": {"Ga": "0.9984 0.0032 0.0002; 0.1640 0.2511 0.9981; 0.0020 0.1673 0.2507; 0.1543 0.4145 0.2450; 0.9923 0.9993 0.5005; 0.1576 0.2527 0.4999; 0.9993 0.1673 0.7491; 0.1607 0.4195 0.7561; 0.9971 0.5011 0.0002; 0.1632 0.7498 0.0009; 0.0033 0.6683 0.2505; 0.1569 0.9160 0.2446; 0.9910 0.4975 0.5013; 0.1556 0.7557 0.5005; 0.0010 0.6647 0.7499; 0.1601 0.9153 0.7590; 0.3315 0.0007 0.0027; 0.5006 0.2458 0.0079; 0.3280 0.1752 0.2458; 0.5109 0.4041 0.2480; 0.5096 0.2425 0.4920; 0.3293 0.1574 0.7552; 0.3298 0.5031 0.0130; 0.4936 0.7541 0.9925; 0.3265 0.6847 0.2478; 0.5021 0.9225 0.2419; 0.5081 0.7549 0.5096; 0.3245 0.6721 0.7542; 0.5011 0.9168 0.7575; 0.6696 0.0010 0.9987; 0.8341 0.2487 0.9995; 0.6725 0.1620 0.2492; 0.8377 0.4081 0.2515; 0.6779 0.9952 0.4983; 0.8339 0.2478 0.4994; 0.6688 0.1550 0.7469; 0.8408 0.4152 0.7519; 0.6700 0.4946 0.0034; 0.8412 0.7549 0.9958; 0.8416 0.9222 0.2494; 0.6820 0.4979 0.5062; 0.8364 0.7504 0.5083; 0.6739 0.6703 0.7526; 0.8372 0.9173 0.7509", "La": "0.3358 0.9996 0.4914; 0.5001 0.4059 0.7505; 0.3290 0.5040 0.4747; 0.6647 0.6723 0.2465", "N": "0.0007 0.0072 0.1867; 0.1626 0.2523 0.1843; 0.9980 0.1627 0.4405; 0.1311 0.4051 0.4281; 0.0004 0.0023 0.6904; 0.1676 0.2508 0.6917; 0.9996 0.1676 0.9372; 0.1649 0.4180 0.9462; 0.9945 0.5029 0.1875; 0.1612 0.7512 0.1868; 0.9971 0.6621 0.4411; 0.1353 0.9092 0.4285; 0.9999 0.4990 0.6905; 0.1608 0.7544 0.6905; 0.0009 0.6652 0.9372; 0.1631 0.9166 0.9474; 0.3285 0.0054 0.1981; 0.5028 0.2403 0.1927; 0.3300 0.2006 0.4281; 0.5340 0.4040 0.4399; 0.3278 0.9918 0.7163; 0.4980 0.2099 0.6747; 0.3325 0.1686 0.9440; 0.4952 0.4159 0.9721; 0.3326 0.5039 0.2079; 0.4726 0.7685 0.1730; 0.3336 0.7087 0.4337; 0.5349 0.9045 0.4254; 0.3097 0.5130 0.6991; 0.4989 0.7503 0.6992; 0.3290 0.6674 0.9425; 0.5016 0.9213 0.9434; 0.6721 0.9993 0.1856; 0.8372 0.2450 0.1887; 0.6744 0.1585 0.4367; 0.8352 0.4118 0.4395; 0.6703 0.9915 0.6888; 0.8310 0.2485 0.6892; 0.6665 0.1676 0.9375; 0.8348 0.4139 0.9394; 0.6738 0.4749 0.1857; 0.8615 0.7661 0.1795; 0.6697 0.6640 0.4694; 0.8363 0.9123 0.4390; 0.6928 0.5100 0.6916; 0.8395 0.7535 0.6960; 0.6678 0.6672 0.9482; 0.8348 0.9201 0.9376"}}, "run_times": ["one phase's search with PET-MAD, and its r²SCAN+rVV10 relaxations in our DFT code (96 atoms): 190 s on 4 vCPUs (AMD EPYC).", "one phase's search with PET-MAD, and its r²SCAN+rVV10 relaxations in our DFT code (96 atoms): 157 s on 8 vCPUs (AMD EPYC).", "one phase's r²SCAN+rVV10 relaxations in our DFT code as a clamped film, with starts and steps from PET-MAD (96 atoms): 131 s on 8 vCPUs (AMD EPYC).", "r²SCAN+rVV10 relaxations and responses to fields and strains, for 1 phase, in our DFT code (96 atoms): 113 s on one H200.", "the phases relaxed again in r²SCAN, in our DFT code, with steps from PET-MAD (96 atoms): 137 s on 8 vCPUs (AMD EPYC).", "r²SCAN relaxations and responses to fields and strains, for 1 phase, in our DFT code (96 atoms): 75 s on one H200.", "the phases relaxed again in PBEsol, in our DFT code, with steps from PET-MAD (96 atoms): 141 s on 8 vCPUs (AMD EPYC).", "PBEsol relaxations and responses to fields and strains, for 1 phase, in our DFT code (96 atoms): 68 s on one H200.", "the phases relaxed again in LDA, in our DFT code, with steps from PET-MAD (96 atoms): 117 s on 8 vCPUs (AMD EPYC).", "LDA relaxations and responses to fields and strains, for 1 phase, in our DFT code (96 atoms): 64 s on one H200.", "HSE06 single points in our DFT code, with a search for lower electronic states (96 atoms): 15 s on one H200."]}